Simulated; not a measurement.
{"formula": "SmCu3Mn4O12", "space_group": "Im-3", "property": "magnetic ground state among collinear orders", "method": {"name": "r²SCAN+U (U = 1.7 eV on Mn)", "program": "our DFT code", "known_error": "On oxides and halides with a U in our tests, it told rightly whether a magnet has a net moment or is an antiferromagnet in 158 of 184, missed measured ordered moments by 0.3 μB on average, and gave an order to 10 of 11 that really have none. Its competing phases and elements may have used one too. Put on one zero, their energies agreed within 0.13 meV per atom in nine of ten, but about one magnetic run in fifty ended in another state."}, "notes": ["The moments are spins alone, and a site's is that within a sphere whose radius is about 0.4 of its atom's shortest bond.", "The polarisation is averaged over about 0.1 eV.", "Sm is calculated as trivalent, with its 4f electrons held in the core, so their moment and levels are left out. Its PAW file is pslibrary's, regenerated with an added f projector that was set by agreement with VASP.", "r²SCAN binds monovalent Cu in oxides too weakly against divalent Cu and the metal, by about 0.1 eV for each Cu atom in our test against measurement. So it makes Cu₂O unstable against CuO and Cu, though the real one is stable."], "caution": "Some of these results are doubtful; see the notes after them.", "structure": {"cell": {"a": 7.278}, "sites": [["Sm", "2a", 0, 0, 0], ["Cu", "6b", 0, 0.5, 0.5], ["Mn", "8c", 0.25, 0.25, 0.25], ["O", "24g", 0, 0.1785, 0.2996]], "relaxed_in": "r²SCAN+U (U = 1.7 eV on Mn)", "starting_structure": "a calculated one from the Materials Project"}, "values": {"magnetic_order_without_4f_moments": "ferrimagnetic", "kind_of_order_is_decided_in_this_method": true, "net_moment_without_4f_moments_μB_per_formula_unit": 10.0, "magnetisation_without_4f_moments_T": 0.6, "site_moments_without_4f_moments_μB": {"Cu": -0.64, "Mn": 2.89, "O": -0.1}, "spin_polarisation_at_fermi_level_percent_without_4f_moments": 100, "whole_band_gap_of_the_insulating_spin_eV": 2.02, "list_of_orders": [{"order": "the ground state's order (spins opposed in all of the Cu–Mn pairs at 3.16 Å and none of the Mn–Mn pairs at 3.65 Å)", "energy_meV_per_magnetic_atom": -42}, {"order": "spins opposed in 2/3 of the Cu–Mn pairs at 3.16 Å and none of the Mn–Mn pairs at 3.65 Å", "energy_meV_per_magnetic_atom": -27}, {"order": "spins opposed in 1/3 of the Cu–Mn pairs at 3.16 Å and none of the Mn–Mn pairs at 3.65 Å", "energy_meV_per_magnetic_atom": -13.1}, {"order": "parallel spins", "energy_meV_per_magnetic_atom": 0}, {"order": "spins opposed in half of the Cu–Mn pairs at 3.16 Å and all of the Mn–Mn pairs at 3.65 Å", "energy_meV_per_magnetic_atom": 63}]}, "ground_state": {"method": "r²SCAN+U", "program": "our DFT code", "energy_above_hull_meV_per_atom": 2}, "notes_on_the_results": {"notes": ["By their coarse meshes of k-points, the list's energies can be several meV off.", "Spins are opposed in all of the Cu–Mn pairs at 3.15 Å and in none of the Cu–Cu pairs at 3.64 Å. The pairs that O bridges at over 140° are Mn–O–Mn at 3.64 Å (142°), all parallel.", "This is the lowest state found from 14 collinear starts. The list's distances and energies, per Cu or Mn atom, are from rougher runs with fewer k-points, on the structure relaxed from parallel spins. With the two compared states relaxed and with the full k-points, this state lies 47 meV per Cu or Mn atom below parallel spins. The list leaves out further states, from −7.2 up.", "The electrons with a U may settle in several states, and this is the lowest that a search found in this cell.", "It is a half-metal, with its gap in the minority spin.", "The crystal comes out as a metal with its U, which suits insulators: a U favours moments, and an order of charges or orbitals that would open a gap can be missed."]}}